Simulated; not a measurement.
{"formula": "Ba2La2NiTe2O12", "space_group": "R-3", "property": "altermagnetism and spin splitting", "method": {"name": "r²SCAN+U (U = 2.4 eV on Ni)", "program": "dft", "known_error": "Its classing of a given order agreed with a second analysis for all 137 antiferromagnets in our tests, so it is as sure as the calculated order and structure."}, "notes": ["These values belong to the calculated collinear order, which may well not be the real one, and another order would have others.", "The values leave out spin–orbit coupling.", "The remaining notes are on the crystal's structure and ground state.", "In our tests on oxides of divalent Mn or Ni, the gap in r²SCAN with a U was mostly too narrow, by up to 1.8 eV.", "r²SCAN+U can choose the wrong magnetic order, or give one to a crystal that really has none."], "values": {"is_altermagnet": false, "largest_spin_moment_within_a_sphere_μB": 1.71}, "structure": {"cell": {"a": 5.701, "c": 27.694}, "sites": [["Ba", "6c", 0, 0, 0.1361], ["La", "6c", 0, 0, 0.2896], ["Ni", "3a", 0, 0, 0], ["Te", "6c", 0, 0, 0.4147], ["O", "18f", -0.0033, 0.4608, 0.8846], ["O", "18f", 0.0271, 0.5727, 0.296]], "relaxed_in": "r²SCAN+U (U = 2.4 eV on Ni)", "starting_structure": "a calculated one from the Open Quantum Materials Database"}, "ground_state": {"method": "r²SCAN+U", "program": "dft", "energy_above_hull_meV_per_atom": 0, "magnetic_order": "antiferromagnetic"}, "notes_on_the_results": {"notes": ["In the calculated order, spins are opposed in 2/3 of the Ni–Ni pairs at 5.70 Å. The real crystal's pattern can be another.", "It isn't an altermagnet, since a translation takes one spin's atoms to the other's, which makes the two spins' bands the same at every k-point. None of the orders that were searched is one."]}}